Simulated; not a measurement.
{"formula": "FeSO4", "space_group": "Pnma", "property": "electronic permittivity and Born charges", "method": {"name": "HSE06 perturbation theory, with the ions held, on the structure from r²SCAN+U (U = 2.5 eV on Fe), in its magnetic order", "program": "dft", "known_error": "In our tests of HSE06 on 15 magnetic insulators, beside four in which it gave no value or didn't finish, the electronic permittivity was typically 6% from the measured one, and no crystal's mean error was much over 10%, except in two compounds of Eu, whose values were 20 and 51% too high."}, "notes": ["The indices and the reflectance, at normal incidence, hold well below the gap and above the vibrations, and the polarisability is by Clausius and Mossotti's relation. A single permittivity is a mean over directions, and the single index and the reflectance follow from the mean electronic permittivity. The principal indices are listed lowest first, and the birefringence is their spread.", "Tensors have x along a and y in the plane of a and b, and a Born tensor is that of the atom at its site's listed position, with a row for each direction of the field. An element's sites are numbered in the structure's order.", "The structure's stability wasn't tested in HSE06.", "The remaining notes are on the crystal's structure and ground state.", "In our tests on oxides, the gap in r²SCAN with a U missed measured ones by 0.5 eV on average, and was about as often too wide as too narrow.", "r²SCAN+U can choose the wrong magnetic order, or give one to a crystal that really has none."], "values": {"electronic_permittivity": 2.8, "refractive_index": 1.67, "principal_refractive_indices": [1.668, 1.676, 1.679], "birefringence": 0.011, "reflectance_below_the_gap": 0.064, "electronic_polarisability_Å3_per_formula_unit": 6.41, "electronic_permittivity_tensor": [[2.82, 0, 0], [0, 2.78, 0], [0, 0, 2.81]], "born_charges_e": [{"site": "Fe", "mean": 2.52, "tensor": [[2.47, -0.2, 0.32], [0.23, 2.52, 0.36], [0.21, -0.16, 2.58]]}, {"site": "S", "mean": 3.97, "tensor": [[4.16, 0, -0.21], [0, 3.67, 0], [0.24, 0, 4.09]]}, {"site": "O1", "mean": -1.63, "tensor": [[-1.27, 0, 0.7], [0, -1.25, 0], [0.66, 0, -2.39]]}, {"site": "O2", "mean": -1.7, "tensor": [[-2.8, 0, 0.07], [0, -1.37, 0], [-0.16, 0, -0.92]]}, {"site": "O3", "mean": -1.58, "tensor": [[-1.28, -0.45, -0.44], [-0.49, -1.79, -0.73], [-0.51, -0.71, -1.68]]}]}, "structure": {"cell": {"a": 8.752, "b": 6.8, "c": 4.808}, "sites": [["Fe", "4a", 0, 0, 0], ["S", "4c", 0.1777, 0.25, 0.4769], ["O", "4c", 0.1217, 0.25, 0.7682], ["O", "4c", 0.3488, 0.25, 0.4685], ["O", "8d", 0.1255, 0.0701, 0.3377]], "relaxed_in": "r²SCAN+U (U = 2.5 eV on Fe)", "starting_structure": "a measured one from the Crystallography Open Database"}, "ground_state": {"method": "r²SCAN+U", "program": "dft", "energy_above_hull_meV_per_atom": 0, "magnetic_order": "antiferromagnetic"}, "run_times": {"this_property": ["HSE06 single point (24 atoms, 12 k-points, spin-polarised): 3.0 min on 16 vCPUs (AMD EPYC).", "HSE06 DFPT permittivity and Born charges with their ground state (24 atoms, 12 k-points, spin-polarised): 10 min on 16 vCPUs (AMD EPYC).", "Together these used 3.5 vCPU-hours."]}}